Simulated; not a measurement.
{"formula": "Ba2Ag2HfSe5", "space_group": "C2/m", "property": "refractive index and optical absorption", "method": {"name": "r²SCAN+rVV10 by independent particles, moved to HSE06's gap, without excitons, local fields, phonons or spin–orbit coupling", "program": "dft", "known_error": "In our tests on 54 crystals with direct gaps over 1.2 eV, it missed the refractive index measured below the gap by 3% on average, while Abbe numbers were about a quarter too high, and absorption near the edge was often only half the measured."}, "notes": ["The onsets share the error of HSE06's gap. In our tests on nine compounds of Cu with an early transition metal, HSE06 was usually too wide, by 0.3 eV on average, and in two such oxides of Ag it was within 0.25.", "Coordinates of k are in the reciprocal axes of the conventional cell.", "The remaining notes are on the crystal's structure and ground state.", "r²SCAN+rVV10 puts Cu's and Ag's filled d levels too high, so such a compound's gap is typically 0.6 to 1.1 eV too narrow, and can close."], "caution": "Some of these results are doubtful; see the notes after them.", "values": {"refractive_index_at_long_wavelengths": 2.79, "electronic_permittivity": 7.78, "refractive_index_at_589_nm": 3.21, "refractive_index_at_589_nm_by_polarisation": {"at 3° from a": 2.94, "along b": 3.07, "nearly perpendicular to the ab plane": 3.59}, "birefringence_at_long_wavelengths": 0.29, "birefringence_at_589_nm": 0.648, "abbe_number": null, "onset_of_direct_absorption_at_1_per_μm_eV": 1.3, "onset_above_band_gap_eV": 0.4, "onset_of_direct_absorption_at_10_per_μm_eV": 2.57, "direct_absorption_at_589_nm_per_μm": 3.3, "efficiency_of_an_ideal_solar_cell_0.5_μm_thick_by_direct_absorption_percent": 16.6}, "structure": {"cell": {"a": 13.475, "b": 4.13, "c": 10.857, "beta": 119.36}, "sites": [["Ag", "4i", 0.3406, 0, 0.5734], ["Ba", "4i", 0.1528, 0, 0.7421], ["Hf", "2a", 0, 0, 0], ["Se", "2d", 0, 0.5, 0.5], ["Se", "4i", 0.1587, 0, 0.272], ["Se", "4i", 0.3917, 0, 0.0482]], "relaxed_in": "r²SCAN+rVV10", "starting_structure": "a calculated one, made by putting other elements into a structure from the Materials Project or the Crystallography Open Database and relaxing it with the learned potential PET-OMat"}, "ground_state": {"method": "r²SCAN+rVV10", "program": "dft", "energy_above_hull_meV_per_atom": 30, "magnetic_order": "none"}, "notes_on_the_results": {"notes": ["Every transition is moved up by 0.48 eV, which makes the least direct gap 1.28 eV, as in HSE06. The band gap in HSE06 is 0.90 eV, and without phonons nothing is absorbed between the two.", "The transition across r²SCAN+rVV10's least direct gap, at a point near k = (0.6, 0, −0.17), is weak: its Kane energy 2|p|²/m is 0.15 eV, as a mean over polarisations. The first transition at that point whose mean Kane energy is 1 eV or more lies 1.54 eV higher.", "Some polarisation reaches 1 per μm at 1.28 eV, and at 2.10 eV all of them do, a spread of 0.83 eV. The first polarisation lies along b and the last at 24° from a, 90° apart.", "Up to 8 eV, the mean ε₂, smoothed, has peaks of 0.59 at 1.4 eV, 9.1 at 3.3 eV and 8.0 at 6.2 eV.", "Light of 589 nm lies above the direct gap, so the index there is the real part of a complex one, which we haven't tested and which can change fast with the wavelength. The mean index rises by 0.4336 from 656 to 486 nm, for an Abbe number of 5.1, which doesn't count, since the crystal absorbs at or near those wavelengths.", "Sunlight (AM1.5G) offers 52.1 mA/cm² above the band gap of 0.90 eV, of which a film 500 nm thick on a mirror, with no reflection at its front, absorbs 30.4 by direct transitions. With only the radiative loss of a perfect absorber with that gap, a film's efficiency would be 16.6%. With so indirect a gap a real film also absorbs with a phonon's help, as silicon does, and could be far more efficient.", "Spin–orbit coupling, which is left out, narrows the band gap by 0.05 eV, but hardly changes the least direct one."]}, "run_times": {"this_property": ["HSE06 single point with band energies (10 atoms, 81 k-points, bands at 4 k-points): 40 s on 16 vCPUs (AMD EPYC).", "HSE06 single point (10 atoms, 81 k-points): 3.4 min on 16 vCPUs (Intel Xeon).", "r²SCAN+rVV10 single point with independent-particle optics, 2 runs (10 atoms, 135 k-points): 58 s (1 k-point for the optics, 31 empty bands) and 14 min (63 empty bands) on 4 vCPUs (AMD EPYC).", "Together these used 2.1 vCPU-hours."]}}